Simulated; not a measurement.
{"formula": "HfMnRuPt", "space_group": "F-43m", "property": "optical response and colour of a metal", "method": {"name": "r²SCAN", "program": "dft", "known_error": "In our tests on 21 metals, its reflectance near 633 nm missed the measured one by 4 percentage points in the median, but by 19 to 28 in copper, TiN and AuAl₂, and in an earlier test by 38 in VN."}, "notes": ["The spectrum is that of independent particles, without local fields or spin–orbit coupling. The free electrons' damping isn't calculated, but taken as 0.1 eV. The transitions between bands are smeared by 0.1 eV, and their lifetimes, which would smooth peaks and dips, are left out.", "A reflectance is a flat surface's at normal incidence, and the colour is that of its mirror reflection in daylight. They and ε are means over polarisations. The film is free-standing and has that mean ε, and the sunlight is AM1.5G. The sphere is far smaller than the wavelength, and a value for a range is a mean over photon energy.", "These are the figures of the magnetic order that is given, and can change much with that order. The plasma energy and colour can be far off if the moments are false.", "The lowest plasmon is taken as the first energy at which ε₁ rises through zero with an ε₂ under 2, or under 5 if that zero is sharp. The strongest peak of energy loss can lie far higher. Over 8 eV ε₁ often grazes zero, so the plasmon can be many eV wide, and another zero could have counted. Its energy hasn't been tested against measurement.", "The remaining notes are on the crystal's structure and ground state.", "r²SCAN can give a metal moments that are too large, or that the real one lacks, and can choose the wrong order."], "structure": {"cell": {"a": 6.347}, "sites": [["Hf", "4a", 0, 0, 0], ["Mn", "4b", 0.5, 0.5, 0.5], ["Ru", "4c", 0.25, 0.25, 0.25], ["Pt", "4d", 0.75, 0.75, 0.75]], "relaxed_in": "r²SCAN", "starting_structure": "a calculated one from the Alexandria database"}, "values": {"unscreened_plasma_energy_of_free_electrons_eV": 3.06, "lowest_plasmon_eV": 14.18, "interband_onset_eV": null, "reflectance_percent": {"450 nm": 46, "550 nm": 49, "633 nm": 48, "650 nm": 49}, "permittivity_at_633_nm": {"ε1": 4.0, "ε2": 18}, "interband_ε2": {"0.5 eV": 57, "0.75 eV": 44, "1 eV": 42, "1.25 eV": 32, "1.5 eV": 27, "2 eV": 18, "3 eV": 16, "5 eV": 11}, "colour_CIELAB": {"L*": 75, "a*": -1, "b*": 2, "C*": 2}, "sunlight_absorbed_by_an_opaque_piece_percent": 45, "daylight_through_a_10_nm_film_percent": 25, "absorption_of_a_small_sphere_in_water_um2_per_um3": {"400 to 700 nm": 13, "700 to 1350 nm": 5.0}, "mean_interband_ε2_from_800_to_2500_nm": 39}, "ground_state": {"method": "r²SCAN", "program": "dft", "energy_above_hull_meV_per_atom": 83, "magnetic_order": "ferromagnetic"}, "notes_on_the_results": {"notes": ["The mean ε₁ first rises through zero at 0.63 eV, but with an ε₂ of 52 that is too damped to count as a plasmon. The lowest zero that is sharp, or has little loss, is the plasmon at 14.18 eV.", "The mean ε₂ of the transitions between bands is already over 1 at 0.3 eV, the lowest energy that is looked at, so no onset is given. A clear window, in which it stays under 1 just above the plasmon, is looked for only where the plasmon lies under 5 eV.", "The absorption of a small sphere of it in water has no strong, clear peak between 0.5 and 5 eV, but rises to 46 μm² per μm³ by 5 eV. The sphere's plasmon needs ε₁ near −3.5 and a small ε₂."]}, "run_times": {"this_property": ["r²SCAN single point with independent-particle optics (4 atoms, 15×15×15 k-mesh, 81 bands, k·p interpolation between the k-points, spin-polarised): 3.4 min on 4 vCPUs (Intel Xeon)."]}}